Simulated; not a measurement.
{"formula": "Ta4AlC3", "space_group": "P6_3/mmc", "property": "thermal expansion", "method": {"name": "the quasi-harmonic approximation to first order (Grüneisen's relation), by finite displacements in r²SCAN", "program": "The DFT code for the forces and stresses, with our own scripts for the phonons and their sums", "known_error": "In our test of r²SCAN on 24 metals, mostly elements, the mean coefficient near 300 K was typically 10% from the measured one, and nine in ten were within 27%, while along an axis r²SCAN and PBEsol differed by up to 7 × 10⁻⁶/K in seven metals, and by 17 in a layered one."}, "notes": ["The phonons are frozen waves at 2 special wavevectors, in supercells of up to 32 atoms, with the crystal pulled and pushed by up to 0.8%.", "The modes and the stiffness are kept as at 0 K, so above 300 K a real crystal's coefficient usually rises further than these do.", "The full quasi-harmonic approximation, which lets the crystal soften as it swells and here, as a simplification, takes each frequency as a straight line in the strain, is no surer than the first order.", "In our test, a finer set of wavevectors typically moved the Grüneisen parameter of a group of modes by under 0.1, but by up to 0.4, and its mean frequency by up to 6%.", "The listed modes are at the volume of 0 K, and their Grüneisen parameters are for pressure from all sides. A single mode's is less sure than a group's, above all at a low frequency.", "In a metal the axes are much less sure than their mean.", "Left out are defects, melting and other changes of phase, and any anharmonicity beyond the modes' shift with strain.", "A mean coefficient is over the directions, and at one temperature unless a range is named. The bulk moduli are Reuss's bound. Those at 0 and 300 K are the static lattice's at those temperatures' volumes, so they have only the softening that comes from swelling. The modes are grouped by frequency, and their Grüneisen parameters are weighted by heat capacity. Those, the thermal pressures and any compliances are at the volume of 0 K with zero-point motion, and the mean coefficient is the thermal pressure over three times the modulus there.", "The values leave out spin–orbit coupling."], "caution": "The crystal's structure or ground state is in some doubt; see the notes after the results.", "structure": {"cell": {"a": 3.125, "c": 24.167}, "sites": [["Ta", "4e", 0, 0, 0.1574], ["Ta", "4f", "1/3", "2/3", 0.0553], ["Al", "2c", "1/3", "2/3", 0.25], ["C", "2a", 0, 0, 0], ["C", "4f", "1/3", "2/3", 0.6079]], "relaxed_in": "r²SCAN", "starting_structure": "a measured one from the Crystallography Open Database"}, "values": {"mean_linear_expansion_at_300_K_1e-6_per_K": 5.6, "expansion_by_axis_at_300_K_1e-6_per_K": {"a": 5.1, "b": 5.1, "c": 6.5}, "thermal_pressure_by_axis_at_300_K_MPa_per_K": {"a": 4.1, "b": 4.1, "c": 4.0}, "compliances_at_0_K_per_TPa": {"S11 + S12": 1.99, "S13": -0.75, "S33": 3.13}, "mean_linear_expansion_by_temperature_1e-6_per_K": {"100 K": 3.1, "200 K": 4.7, "300 K": 5.6, "400 K": 6.1, "500 K": 6.4, "700 K": 6.6, "1000 K": 6.8, "1300 K": 6.9}, "mean_linear_expansion_from_300_to_1000_K_1e-6_per_K": 6.5, "fully_quasi_harmonic_expansion_at_300_K_1e-6_per_K": 5.8, "mean_gruneisen_parameter_at_300_K": 1.61, "mean_frequency_by_third_of_the_modes_cm-1": {"lowest": 119, "middle": 256, "highest": 640}, "gruneisen_parameter_by_third_of_the_modes": {"lowest": 1.5, "middle": 2.0, "highest": 1.2}, "part_of_mean_expansion_by_third_of_the_modes_1e-6_per_K": {"lowest": 2.2, "middle": 2.6, "highest": 0.9}, "thermal_pressure_at_300_K_MPa_per_K": 4.1, "zero_point_swelling_percent_of_volume": 0.46, "volume_at_300_K_Å3_per_atom": 12.87, "density_at_300_K_g_per_cm3": 12.68, "static_bulk_modulus_GPa": 246, "bulk_modulus_at_0_K_GPa": 242, "bulk_modulus_at_300_K_GPa": 239, "heat_capacity_at_constant_pressure_at_300_K_J_per_K_mol_atoms": 19.7, "specific_heat_at_300_K_J_per_g_K": 0.2, "electrons_part_of_heat_capacity_J_per_K_mol_atoms": 0.2, "calculated_wavevectors": [{"at": "A", "percent_of_zone": 25.0, "modes_as_cm-1_and_gruneisen_parameter": [[25, 2.1], [25, 2.1], [25, 2.1], [25, 2.1], [37, 2.0], [37, 2.0], [75, 1.8], [75, 1.8], [75, 1.8], [75, 1.8], [117, 1.4], [117, 1.4], [117, 1.7], [117, 1.7], [117, 1.7], [117, 1.7], [124, 1.8], [124, 1.8], [124, 1.8], [124, 1.8], [179, 2.86], [179, 2.86], [179, 2.86], [179, 2.86], [182, 1.18], [182, 1.18], [207, 0.88], [207, 0.88], [335, 3.05], [335, 3.05], [544, 1.53], [544, 1.53], [544, 1.53], [544, 1.53], [595, 1.38], [595, 1.38], [638, 1.26], [638, 1.26], [643, 1.17], [643, 1.17], [643, 1.17], [643, 1.17], [645, 1.16], [645, 1.16], [645, 1.16], [645, 1.16], [676, 1.12], [676, 1.12]]}, {"at": "L", "percent_of_zone": 75.0, "modes_as_cm-1_and_gruneisen_parameter": [[120, 2.0], [120, 2.0], [121, 1.9], [121, 1.9], [128, 1.4], [128, 1.4], [137, 0.4], [137, 0.4], [140, 1.3], [140, 1.3], [146, 1.3], [146, 1.3], [149, 1.4], [149, 1.4], [160, 1.4], [160, 1.4], [178, 3.16], [178, 3.16], [178, 1.55], [178, 1.55], [182, 1.5], [182, 1.5], [191, 1.57], [191, 1.57], [194, 1.39], [194, 1.39], [252, 2.59], [252, 2.59], [337, 2.78], [337, 2.78], [577, 1.36], [577, 1.36], [606, 1.27], [606, 1.27], [611, 1.26], [611, 1.26], [631, 1.2], [631, 1.2], [639, 1.22], [639, 1.22], [653, 1.08], [653, 1.08], [656, 1.11], [656, 1.11], [658, 1.2], [658, 1.2], [687, 1.11], [687, 1.11]]}]}, "measured": ["Measured: bulk modulus 261 GPa (powder, anvil cell compression).", "Measured: bulk modulus 260 GPa.", "Measured: density 13.2 g/cm³ (β (413 MAX phase), theoretical density from lattice parameters).", "Measured: density 13.4 g/cm³ (β, theoretical density from lattice parameters).", "Measured: heat capacity 23.1 J/(K·mol of atoms) (β, ceramic, 298 K).", "Measured: heat capacity 185 J/(mol K) (β, ceramic, 298 K).", "Measured: linear thermal expansion coefficient 8.2 10⁻⁶/K (413 MAX phase, polycrystal, dilatometry).", "Measured: volume 12.64 Å³/atom (293 K, diffraction)."], "ground_state": {"method": "r²SCAN", "program": "dft", "energy_above_hull_meV_per_atom": 4, "magnetic_order": "none"}, "notes_on_the_results": {"notes": ["The wavevectors were chosen by the learned potentials PET-OMAD and PET-MAD, which give 5.9 and 10.0 × 10⁻⁶/K for the mean coefficient at 300 K, on structures that the potentials relaxed and DFT didn't. To judge by them, this set may miss the mean coefficient by 0.8 × 10⁻⁶/K, and an axis by 3.3.", "No mode at these wavevectors has a negative Grüneisen parameter.", "In DFT the crystal has no imaginary mode at the wavevectors that were calculated for these numbers, near the volume that zero-point motion gives it. The electrons are smeared by 0.25 eV, which can hide an instability that comes from states near the Fermi level. The crystal is stable throughout the zone in the learned potentials PET-OMAD, PET-MAD and PET-OMat, on structures that the potentials relaxed and DFT didn't.", "A separate calculation of its harmonic spectrum, by frozen waves, found no imaginary mode at its own wavevectors.", "The remaining notes are on the crystal's structure and ground state.", "Learned potentials relaxed some other structures of this formula and put them higher, and DFT didn't calculate them, so one may still be lower."]}, "run_times": {"this_property": ["The learned potential PET-OMAD, relaxation, and quasi-harmonic phonons in supercells (16-atom unit cell): 4.7 min on 4 vCPUs (Intel Xeon).", "The learned potential PET-MAD, relaxation, and quasi-harmonic phonons in supercells (16-atom unit cell): 6.3 min on 4 vCPUs (Intel Xeon).", "The learned potential PET-OMat, relaxation, and quasi-harmonic phonons in supercells (16-atom unit cell): 4.7 min on 4 vCPUs (Intel Xeon).", "r²SCAN single point (16 atoms, 288 k-points): 21 s on 4 vCPUs (AMD EPYC).", "r²SCAN single point, 15 runs (16 atoms, 288 k-points): 16 to 28 s each on 4 vCPUs (AMD EPYC), summing to 5.7 min.", "r²SCAN single point, 48 runs (32 atoms): from 21 s (72 k-points) to 48 s (121 k-points) on 16 vCPUs (AMD EPYC), summing to 25 min.", "Together these used 8.2 vCPU-hours."]}}